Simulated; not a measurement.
{"formula": "Ra2YV3O8", "space_group": "Cmmm", "property": "magnetic ground state among collinear orders", "method": {"name": "r²SCAN+U (U = 1 eV on V)", "program": "dft", "known_error": "On oxides and halides with a U in our tests, it told rightly whether a magnet has a net moment or is an antiferromagnet in 158 of 184, missed measured ordered moments by 0.3 μB on average, and gave an order to 10 of 11 that really have none."}, "notes": ["The moments are spins alone, and a site's is that within a sphere whose radius is about 0.4 of its atom's shortest bond.", "A label such as V1 counts that element's sites, in the structure's order.", "The values with spin–orbit coupling rest on a further run, with no atom moved and the spins started along c. All the others leave it out.", "Nearly all the compounds of Ra from which the hull is built are copies of like elements' compounds, so a missing competing phase is likelier than usual.", "In our tests on oxides, the gap in r²SCAN with a U missed measured ones by 0.5 eV on average, and was about as often too wide as too narrow.", "With a U, an order of the d orbitals can distort a crystal far more than it really does."], "caution": "Some of these results are doubtful; see the notes after them.", "structure": {"cell": {"a": 5.607, "b": 5.652, "c": 11.881}, "sites": [["Ra", "4k", 0, 0, 0.3314], ["Y", "2a", 0, 0, 0], ["V", "2c", 0.5, 0, 0.5], ["V", "4l", 0, 0.5, 0.1574], ["O", "4f", 0.25, 0.25, 0.5], ["O", "4l", 0, 0.5, 0.3127], ["O", "8m", 0.25, 0.25, 0.1166]], "relaxed_in": "r²SCAN+U (U = 1 eV on V)", "starting_structure": "a guess, made by putting other elements into another crystal's structure, with its cell estimated from like compounds, by learned potentials and a fit to DFT's volumes"}, "values": {"magnetic_order": "antiferromagnetic", "kind_of_order_is_decided_in_this_method": true, "net_moment_μB_per_formula_unit": 0.0, "site_moments_μB": {"V1": [1.47, -1.47], "V2": [1.38, -1.38]}, "with_spin_orbit": {"sizes_of_spin_moments_μB": {"V": 1.41}}, "without_it_on_the_same_k_points": {"sizes_of_spin_moments_μB": {"V": 1.41}}, "list_of_orders": [{"order": "the ground state's order (spins opposed in all of the V2–V2 pairs at 3.74 Å, all of the V1–V1 pairs at 3.98 Å, all of the V2–V2 pairs at 3.98 Å and all of the V1–V2 pairs at 4.06 Å)", "energy_meV_per_magnetic_atom": -28}, {"order": "spins opposed in none of the V2–V2 pairs at 3.74 Å, all of the V1–V1 pairs at 3.98 Å, all of the V2–V2 pairs at 3.98 Å and all of the V1–V2 pairs at 4.06 Å", "energy_meV_per_magnetic_atom": -28}, {"order": "spins opposed in none of the V2–V2 pairs at 3.74 Å, half of the V1–V1 pairs at 3.98 Å, half of the V2–V2 pairs at 3.98 Å and all of the V1–V2 pairs at 4.06 Å", "energy_meV_per_magnetic_atom": -21}, {"order": "parallel spins", "energy_meV_per_magnetic_atom": 0}]}, "ground_state": {"method": "r²SCAN+U", "program": "dft", "energy_above_hull_meV_per_atom": 77}, "notes_on_the_results": {"notes": ["By their coarse meshes of k-points, the list's energies can be several meV off.", "The crystal's structure is within 0.1 Å of space group P4/mmm.", "The crystal's relaxation began in space group P4/mmm with 14 atoms in the primitive cell, and didn't keep that symmetry.", "The lowest calculated mixture of competing phases rests on the fitted energy of V, with which that metal's compounds are usually off by 0.1 eV for each of its atoms, and seldom by over 0.3. Alloys and other metal-rich compounds of V are left out in r²SCAN+U, and one of them might lower the mixture.", "Spins are opposed in all of the V2–V2 pairs at 3.74 Å and in all of the V1–V1 pairs at 3.98 Å. The pairs that O bridges at over 140° are V–O–V at 3.98 Å (153 to 180°) and 4.07 Å (180°), all opposed.", "This is the lowest state found from 14 collinear starts. The list's distances and energies, per V, are from rougher runs with fewer k-points, on the structure relaxed from parallel spins. With the two compared states relaxed and with the full k-points, this state lies 31 meV per V below parallel spins. The list leaves out further states, from −20 up.", "The electrons with a U may settle in several states, and this is the lowest that a search found in this cell. The orbitals with a U have less symmetry than the starting structure, and the atoms were free to follow. A run that starts from free atoms' orbitals, with high parallel spins, ends instead in a metal. Before DFT's relaxation, which may have begun from a structure that a learned potential had relaxed, that lies 24 meV per atom above the lowest state that a search of the orbitals finds.", "The ground state's band edges weren't searched for again with spin–orbit coupling, so its gap with that may be too wide."]}}